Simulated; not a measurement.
{"series": "Responses to fields and strains: HfO2 with n Al on cation sites and n P on cation sites, in a cell of 32 formula units, stress-free", "what_changes": "the number n", "about": "These values are gathered from the members' own records, and the series may have further members that aren't given here. A pair of members is compared in the methods that have both. The methods disagree on it if two put it in opposite orders, each by more than any stated margin, and it's otherwise too close to tell if one is within that margin. Signs are counted likewise. A percentage is null where the mean size is within the margin. Agreement between methods doesn't show that they're right.", "quantities": [{"quantity": "the polar phase's mean static permittivity", "methods_and_checks": ["DFT, for one domain at 0 K, from structures that the learned potential PET-MAD proposed. Each functional has its own relaxations. Against measurements, the static permittivity of stress-free cells in r²SCAN+rVV10 had errors of −31 to +145% (8 values) in HfO2 and its alloys and −11 to +27% (6 values) in ZrO2 and its alloys."], "members": [{"member": "n = 0 (Hf32O64)", "r²SCAN+rVV10": 20.9, "r²SCAN": 21.6, "PBEsol": 22.3, "LDA": 21.1, "HSE06": 20.8}, {"member": "n = 1 (Hf30AlPO64)", "note": "Its own record lists a doubt. Of two searches for the stress-free polar phase, before any neutral vacancy was added, the less distorted cell was kept, which lay 8% of the way to another phase or variant. The other, at 29%, was 9 meV per formula unit lower in r²SCAN+rVV10.", "r²SCAN+rVV10": 21.9, "r²SCAN": 23.0, "PBEsol": 23.3, "LDA": 21.8, "HSE06": 22.6}, {"member": "n = 2 (Hf28Al2P2O64)", "note": "No value in r²SCAN+rVV10. It distorted past our own limits for counting it as that phase, or changed its variant."}, {"member": "n = 3 (Hf26Al3P3O64)", "note": "No value in r²SCAN+rVV10. It distorted past our own limits for counting it as that phase, or changed its variant."}], "agreement": {"margin": 0.2, "all methods": {"on_each_member's_sign": {"agree": 2, "disagree": 0}, "on_each_pair's_order": {"agree": 1, "disagree": 0}}, "r²SCAN against r²SCAN+rVV10": {"on_each_member's_sign": {"agree": 2, "disagree": 0}, "on_each_pair's_order": {"agree": 1, "disagree": 0}, "mean_difference": 0.9, "mean_absolute_difference_as_percent_of_the_mean_size": 4.2, "mean_absolute_difference_in_changes_between_members_as_percent_of_their_mean_size": 40.0}, "PBEsol against r²SCAN+rVV10": {"on_each_member's_sign": {"agree": 2, "disagree": 0}, "on_each_pair's_order": {"agree": 1, "disagree": 0}, "mean_difference": 1.4, "mean_absolute_difference_as_percent_of_the_mean_size": 6.5, "mean_absolute_difference_in_changes_between_members_as_percent_of_their_mean_size": 0.0}, "LDA against r²SCAN+rVV10": {"on_each_member's_sign": {"agree": 2, "disagree": 0}, "on_each_pair's_order": {"agree": 1, "disagree": 0}, "mean_difference": 0.05, "mean_absolute_difference_as_percent_of_the_mean_size": 0.7, "mean_absolute_difference_in_changes_between_members_as_percent_of_their_mean_size": 30.0}, "HSE06 against r²SCAN+rVV10": {"on_each_member's_sign": {"agree": 2, "disagree": 0}, "on_each_pair's_order": {"agree": 1, "disagree": 0}, "mean_difference": 0.3, "mean_absolute_difference_as_percent_of_the_mean_size": 1.9, "mean_absolute_difference_in_changes_between_members_as_percent_of_their_mean_size": 80.0}}}, {"quantity": "the polar phase's e33, in C/m²", "methods_and_checks": ["DFT, for one domain at 0 K, from structures that the learned potential PET-MAD proposed. Each functional has its own relaxations. Signs are for an axis along the polarisation, as counted from the fluorite structure. This quantity wasn't checked against measurements in HfO2 or ZrO2."], "members": [{"member": "n = 0 (Hf32O64)", "r²SCAN+rVV10": -1.4, "r²SCAN": -1.27, "PBEsol": -1.34, "LDA": -1.47, "HSE06": -1.3}, {"member": "n = 1 (Hf30AlPO64)", "note": "Its own record lists a doubt. Of two searches for the stress-free polar phase, before any neutral vacancy was added, the less distorted cell was kept, which lay 8% of the way to another phase or variant. The other, at 29%, was 9 meV per formula unit lower in r²SCAN+rVV10.", "r²SCAN+rVV10": -1.44, "r²SCAN": -1.49, "PBEsol": -1.36, "LDA": -1.43, "HSE06": -1.59}, {"member": "n = 2 (Hf28Al2P2O64)", "note": "No value in r²SCAN+rVV10. It distorted past our own limits for counting it as that phase, or changed its variant."}, {"member": "n = 3 (Hf26Al3P3O64)", "note": "No value in r²SCAN+rVV10. It distorted past our own limits for counting it as that phase, or changed its variant."}], "agreement": {"margin": 0.015, "all methods": {"on_each_member's_sign": {"agree": 2, "disagree": 0}, "on_each_pair's_order": {"agree": 0, "disagree": 1}}, "r²SCAN against r²SCAN+rVV10": {"on_each_member's_sign": {"agree": 2, "disagree": 0}, "on_each_pair's_order": {"agree": 1, "disagree": 0}, "mean_difference": 0.04, "mean_absolute_difference_as_percent_of_the_mean_size": 6.3, "mean_absolute_difference_in_changes_between_members_as_percent_of_their_mean_size": 450.0}, "PBEsol against r²SCAN+rVV10": {"on_each_member's_sign": {"agree": 2, "disagree": 0}, "on_each_pair's_order": {"agree": 1, "disagree": 0}, "mean_difference": 0.07, "mean_absolute_difference_as_percent_of_the_mean_size": 4.9, "mean_absolute_difference_in_changes_between_members_as_percent_of_their_mean_size": 50.0}, "LDA against r²SCAN+rVV10": {"on_each_member's_sign": {"agree": 2, "disagree": 0}, "on_each_pair's_order": {"agree": 0, "disagree": 1}, "mean_difference": -0.03, "mean_absolute_difference_as_percent_of_the_mean_size": 2.8, "mean_absolute_difference_in_changes_between_members_as_percent_of_their_mean_size": 200.0}, "HSE06 against r²SCAN+rVV10": {"on_each_member's_sign": {"agree": 2, "disagree": 0}, "on_each_pair's_order": {"agree": 1, "disagree": 0}, "mean_difference": -0.025, "mean_absolute_difference_as_percent_of_the_mean_size": 8.8, "mean_absolute_difference_in_changes_between_members_as_percent_of_their_mean_size": 625.0}}}, {"quantity": "the polar phase's d33 with its plane clamped, in pm/V", "methods_and_checks": ["DFT, for one domain at 0 K, from structures that the learned potential PET-MAD proposed. Each functional has its own relaxations. Signs are for an axis along the polarisation, as counted from the fluorite structure. This quantity wasn't checked against measurements in HfO2 or ZrO2."], "members": [{"member": "n = 0 (Hf32O64)", "r²SCAN+rVV10": -3.42, "r²SCAN": -3.1, "PBEsol": -3.42, "LDA": -3.64, "HSE06": -3.11}, {"member": "n = 1 (Hf30AlPO64)", "note": "Its own record lists a doubt. Of two searches for the stress-free polar phase, before any neutral vacancy was added, the less distorted cell was kept, which lay 8% of the way to another phase or variant. The other, at 29%, was 9 meV per formula unit lower in r²SCAN+rVV10.", "r²SCAN+rVV10": -3.78, "r²SCAN": -3.99, "PBEsol": -3.74, "LDA": -3.76, "HSE06": -4.25}, {"member": "n = 2 (Hf28Al2P2O64)", "note": "No value in r²SCAN+rVV10. It distorted past our own limits for counting it as that phase, or changed its variant."}, {"member": "n = 3 (Hf26Al3P3O64)", "note": "No value in r²SCAN+rVV10. It distorted past our own limits for counting it as that phase, or changed its variant."}], "agreement": {"margin": 0.05, "all methods": {"on_each_member's_sign": {"agree": 2, "disagree": 0}, "on_each_pair's_order": {"agree": 1, "disagree": 0}}, "r²SCAN against r²SCAN+rVV10": {"on_each_member's_sign": {"agree": 2, "disagree": 0}, "on_each_pair's_order": {"agree": 1, "disagree": 0}, "mean_difference": 0.055, "mean_absolute_difference_as_percent_of_the_mean_size": 7.4, "mean_absolute_difference_in_changes_between_members_as_percent_of_their_mean_size": 147.2}, "PBEsol against r²SCAN+rVV10": {"on_each_member's_sign": {"agree": 2, "disagree": 0}, "on_each_pair's_order": {"agree": 1, "disagree": 0}, "mean_difference": 0.02, "mean_absolute_difference_as_percent_of_the_mean_size": 0.6, "mean_absolute_difference_in_changes_between_members_as_percent_of_their_mean_size": 11.1}, "LDA against r²SCAN+rVV10": {"on_each_member's_sign": {"agree": 2, "disagree": 0}, "on_each_pair's_order": {"agree": 1, "disagree": 0}, "mean_difference": -0.1, "mean_absolute_difference_as_percent_of_the_mean_size": 3.3, "mean_absolute_difference_in_changes_between_members_as_percent_of_their_mean_size": 66.7}, "HSE06 against r²SCAN+rVV10": {"on_each_member's_sign": {"agree": 2, "disagree": 0}, "on_each_pair's_order": {"agree": 1, "disagree": 0}, "mean_difference": -0.08, "mean_absolute_difference_as_percent_of_the_mean_size": 10.8, "mean_absolute_difference_in_changes_between_members_as_percent_of_their_mean_size": 216.7}}}, {"quantity": "the tetragonal phase's mean static permittivity", "methods_and_checks": ["DFT, for one domain at 0 K, from structures that the learned potential PET-MAD proposed. Each functional has its own relaxations. Against measurements, the static permittivity of stress-free cells in r²SCAN+rVV10 had errors of −31 to +145% (8 values) in HfO2 and its alloys and −11 to +27% (6 values) in ZrO2 and its alloys."], "members": [{"member": "n = 0 (Hf32O64)", "r²SCAN+rVV10": 79.6, "r²SCAN": 122.1, "PBEsol": 85.4, "LDA": 56.2, "HSE06": 81.3}, {"member": "n = 1 (Hf30AlPO64)", "note": "In every method the tetragonal cell has distorted with the cell's own period, and only 53 to 57% of the Hf and Zr that could have eight bonds keep them. That can halve its permittivity.", "r²SCAN+rVV10": 37.3, "r²SCAN": 37.8, "PBEsol": 37.7, "LDA": 33.6, "HSE06": 35.6}, {"member": "n = 2 (Hf28Al2P2O64)", "note": "In every method the tetragonal cell has distorted with the cell's own period, and only 50% of the Hf and Zr that could have eight bonds keep them. That can halve its permittivity.", "r²SCAN+rVV10": 26.4, "r²SCAN": 27.3, "PBEsol": 28.8, "LDA": 28.5, "HSE06": 26.6}, {"member": "n = 3 (Hf26Al3P3O64)", "note": "In every method the tetragonal cell has distorted with the cell's own period, and only 50 to 62% of the Hf and Zr that could have eight bonds keep them. That can halve its permittivity. In r²SCAN+rVV10 the tetragonal cell would deform if it were wholly free, so its permittivity is only that of a held cell. The other methods weren't tested for that. The tetragonal phase's ions don't respond linearly to fields of ±1 MV/cm in r²SCAN+rVV10, so its linear values may hold only for much smaller ones."}]}, {"quantity": "the monoclinic phase's mean static permittivity", "methods_and_checks": ["DFT, for one domain at 0 K, from structures that the learned potential PET-MAD proposed. Each functional has its own relaxations. Against measurements, the static permittivity of stress-free cells in r²SCAN+rVV10 had errors of −31 to +145% (8 values) in HfO2 and its alloys and −11 to +27% (6 values) in ZrO2 and its alloys."], "members": [{"member": "n = 0 (Hf32O64)", "r²SCAN+rVV10": 17.3, "r²SCAN": 17.6, "PBEsol": 18.2, "LDA": 17.5, "HSE06": 17.0}, {"member": "n = 1 (Hf30AlPO64)", "r²SCAN+rVV10": 17.5, "r²SCAN": 18.0, "PBEsol": 18.5, "LDA": 17.5, "HSE06": 17.6}, {"member": "n = 2 (Hf28Al2P2O64)", "r²SCAN+rVV10": 16.6, "r²SCAN": 17.0, "PBEsol": 17.4, "LDA": 16.5, "HSE06": 16.6}, {"member": "n = 3 (Hf26Al3P3O64)", "r²SCAN+rVV10": 16.8, "r²SCAN": 17.4, "PBEsol": 17.6, "LDA": 16.5, "HSE06": 17.2}], "agreement": {"margin": 0.2, "all methods": {"on_each_member's_sign": {"agree": 4, "disagree": 0}, "on_each_pair's_order": {"agree": 3, "disagree": 0, "too_close_to_tell": 3}}, "r²SCAN against r²SCAN+rVV10": {"on_each_member's_sign": {"agree": 4, "disagree": 0}, "on_each_pair's_order": {"agree": 3, "disagree": 0, "too_close_to_tell": 3}, "mean_difference": 0.45, "mean_absolute_difference_as_percent_of_the_mean_size": 2.6, "mean_absolute_difference_in_changes_between_members_as_percent_of_their_mean_size": 31.2}, "PBEsol against r²SCAN+rVV10": {"on_each_member's_sign": {"agree": 4, "disagree": 0}, "on_each_pair's_order": {"agree": 4, "disagree": 0, "too_close_to_tell": 2}, "mean_difference": 0.875, "mean_absolute_difference_as_percent_of_the_mean_size": 5.1, "mean_absolute_difference_in_changes_between_members_as_percent_of_their_mean_size": 21.9}, "LDA against r²SCAN+rVV10": {"on_each_member's_sign": {"agree": 4, "disagree": 0}, "on_each_pair's_order": {"agree": 4, "disagree": 0, "too_close_to_tell": 2}, "mean_difference": -0.05, "mean_absolute_difference_as_percent_of_the_mean_size": 0.9, "mean_absolute_difference_in_changes_between_members_as_percent_of_their_mean_size": 50.0}, "HSE06 against r²SCAN+rVV10": {"on_each_member's_sign": {"agree": 4, "disagree": 0}, "on_each_pair's_order": {"agree": 3, "disagree": 0, "too_close_to_tell": 3}, "mean_difference": 0.05, "mean_absolute_difference_as_percent_of_the_mean_size": 1.2, "mean_absolute_difference_in_changes_between_members_as_percent_of_their_mean_size": 68.8}}}]}